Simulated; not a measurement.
{"formula": "YMgPt2", "space_group": "P4/mmm", "property": "electric field gradients and quadrupole couplings", "method": {"name": "r²SCAN", "program": "dft", "known_error": "These runs use's own PAW data, which differ from the ground state's."}, "notes": ["The gradients are for atoms at rest. Vzz is the tensor's principal value of largest size. A coupling is the size of eQVzz/h, for the isotope's tabulated quadrupole moment Q (Stone, IAEA, INDC(NDS)-0833, 2021).", "Spin–orbit coupling is left out, which can move the gradients at and beside Pt. In our tests it moved some heavy elements' by next to nothing, and Bi's in Bi₂Se₃ by over half.", "We haven't compared a gradient at Pt with measurement, so the known error doesn't cover it."], "caution": "Some of these results are doubtful; see the notes after them.", "values": {"sites": {"Y": {"Vzz_1e21_V_per_m2": 0.32, "asymmetry": 0.0}, "Mg": {"Vzz_1e21_V_per_m2": 0.12, "asymmetry": 0.0, "isotope": "25Mg", "quadrupole_coupling_size_MHz": 0.575, "highest_NQR_line_MHz": 0.172}, "Pt": {"Vzz_1e21_V_per_m2": -14.9, "asymmetry": 0.15, "Vzz_axis": "at right angles to c"}}}, "structure": {"cell": {"a": 4.663, "c": 3.431}, "sites": [["Y", "1a", 0, 0, 0], ["Mg", "1c", 0.5, 0.5, 0], ["Pt", "2e", 0, 0.5, 0.5]], "relaxed_in": "r²SCAN", "starting_structure": "a calculated one from the Alexandria database"}, "ground_state": {"method": "r²SCAN", "program": "dft", "energy_above_hull_meV_per_atom": 100, "magnetic_order": "none"}, "notes_on_the_results": {"notes": ["By Löwdin's projections in the DFT code, Pt's d orbitals hold 9.21 electrons, and dxy + dx²−y² − (dxz + dyz)/2 − dz² is −0.09, with z along the axis of Vzz. These counts move charge from anions to cations, so they compare only between sites with like neighbours, and to about 0.03 electron. A positive imbalance makes Vzz more positive, but uneven p orbitals, which aren't counted, often outweigh it.", "The gradient at Pt is what is left of large parts that cancel.", "At Y and Mg, a coarser mesh of k-points may change the gradient by up to a quarter, or by 0.04 × 10²¹ V/m² where it is small.", "The remaining notes are on the crystal's structure and ground state.", "Another structure of this formula, one built by analogy with a form of TmMgPt₂, in space group Fm-3m, lies 28 meV per atom below the crystal."]}, "run_times": {"this_property": ["r²SCAN single point with electric field gradients (4 atoms, 13,294 k-points): 64 s on 4 vCPUs (Intel Xeon).", "r²SCAN single point with electric field gradients on a coarser k-mesh as a check (4 atoms, 5,400 k-points): 42 s on 4 vCPUs (Intel Xeon).", "r²SCAN single point (4 atoms, 2,816 k-points): 22 s on 4 vCPUs (Intel Xeon).", "Together these used 8.5 vCPU-minutes."]}}